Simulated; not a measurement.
{"formula": "Ni9SnSi2", "space_group": "P4/mmm", "property": "relaxed structure and formation energy", "method": {"name": "r²SCAN", "program": "dft", "known_error": "On magnetic metals in our tests, it missed measured formation enthalpies by 0.08 eV per atom and volumes by 2% on average. Its competing phases and elements may have used any of our builds. Put on one zero, their energies agreed within 0.13 meV per atom in nine of ten, but about one magnetic run in fifty ended in another state."}, "notes": ["A learned potential took the relaxation's first steps, and DFT finished it. No distortion of lower symmetry was looked for, except any that an order of spins or orbitals brings, so the crystal may be unstable against one.", "The values with spin–orbit coupling rest on a further run, with no atom moved and the spins started along c. All the others leave it out.", "The hull is built from a list of measured and predicted phases of these elements, in the same method. Most of those were relaxed by a learned potential and then loosely by DFT, which in a few left the potential's cell as it was.", "In our tests the cohesive energies of 22 transition metals missed by 0.4 eV per atom on average, and a compound carries its elements' errors in proportion.", "The states at the Fermi level are averaged over about 0.1 eV.", "A label such as Ni1 counts that element's sites, in the structure's order.", "The formation energy is relative to ferromagnetic fcc Ni, grey Sn and diamond Si.", "Our list of phases has no other structure of this formula, so none was compared.", "r²SCAN puts grey tin, the reference for Sn, about 0.1 eV per atom too far below white tin, the metal (against the real difference in Mehl et al., arXiv:2010.07168). So a metal's formation energy can be about 0.1 eV too high for each Sn atom, as our fit to measured intermetallics also finds, with a wide scatter. That changes its energy above the hull only where elemental Sn is a competing phase."], "caution": "Some of these results are doubtful; see the notes after them.", "values": {"formation_energy_eV_per_atom": -0.32, "energy_above_hull_meV_per_atom": 16, "cohesive_energy_eV_per_atom": 4.86, "band_gap_eV": 0.0, "states_at_fermi_level_per_eV_per_atom": 0.42, "unenhanced_sommerfeld_coefficient_mJ_per_K2_per_mol_of_atoms": 0.98, "density_g_per_cm3": 8.75, "volume_Å3_per_atom": 11.11, "magnetic_order": "ferromagnetic", "kind_of_order_is_decided_in_this_method": false, "net_moment_μB_per_formula_unit": 0.48, "formation_energy_with_spin_orbit_eV_per_atom": -0.32, "band_gap_with_spin_orbit_eV": 0.0, "states_at_fermi_level_with_spin_orbit_per_eV_per_atom": 0.42, "dimensions_of_bonding": 3, "is_polar": false, "nearest_neighbours_Å": {"Ni–Si": 2.42, "Ni–Ni": 2.43, "Ni–Sn": 2.51}, "neighbours": {"Ni1": "4 Sn at 2.51 Å and 8 Ni at 2.63 Å [cuboctahedron]", "Ni2": "8 Ni (4 at 2.44 and 4 at 2.51 Å) and 4 Si at 2.45 Å [cuboctahedron]", "Ni3": "8 Ni (4 at 2.43 and 4 at 2.44 Å) and 4 Si at 2.51 Å [cuboctahedron]", "Ni4": "2 Si at 2.42 Å, 8 Ni (2 at 2.43, 4 at 2.51 and 2 at 2.63 Å) and 2 Sn at 2.63 Å [cuboctahedron]", "Sn": "12 Ni (4 at 2.51 and 8 at 2.63 Å) [cuboctahedron]", "Si": "12 Ni (4 at 2.42, 4 at 2.45 and 4 at 2.51 Å) [cuboctahedron]"}, "shortest_distances_of_other_pairs_Å": {"Si–Si": 3.38, "Sn–Sn": 3.55, "Sn–Si": 3.59}, "lowest_mixture_of_other_formulas": [{"formula": "Ni3Si", "space_group": "Pm-3m", "share_of_atoms": 0.667, "formation_energy_eV_per_atom": -0.437, "structure_is_from": "the Materials Project"}, {"formula": "Ni3Sn2", "space_group": "Pnma", "share_of_atoms": 0.208, "formation_energy_eV_per_atom": -0.215, "structure_is_from": "the Materials Project"}, {"formula": "Ni", "share_of_atoms": 0.125}], "energy_above_that_mixture_meV_per_atom": 16}, "structure": {"cell": {"a": 3.554, "c": 10.562}, "sites": [["Ni", "1a", 0, 0, 0], ["Ni", "2e", 0, 0.5, 0.5], ["Ni", "2g", 0, 0, 0.3412], ["Ni", "4i", 0, 0.5, 0.1837], ["Sn", "1c", 0.5, 0.5, 0], ["Si", "2h", 0.5, 0.5, 0.3399]], "relaxed_in": "r²SCAN", "before_relaxation": {"source": "a calculated one from the Alexandria database", "space_group": "P4/mmm", "cell": {"a": 3.594, "c": 10.69}, "sites": [["Ni", "1a", 0, 0, 0], ["Ni", "2e", 0, 0.5, 0.5], ["Ni", "2g", 0, 0, 0.3411], ["Ni", "4i", 0, 0.5, 0.1835], ["Sn", "1c", 0.5, 0.5, 0], ["Si", "2h", 0.5, 0.5, 0.3398]]}}, "notes_on_the_results": {"notes": ["The relaxed crystal is itself among the listed phases, one from Alexandria.", "The magnetic order is undecided, since the lowest states are too close to rank with confidence. DFT often gives a metal weak moments that the real one lacks, so this one's may not be real."]}, "run_times": {"relaxation_and_ground_state": ["The learned potential PET-OMat, first guess at the structure, which DFT may not use (12 atoms): 9 s on 4 vCPUs (AMD EPYC).", "r²SCAN single point, 12 runs (12 atoms): from 8 s (256 k-points, light settings) to 1.8 min (256 k-points, spin-polarised, light settings) on 4 vCPUs, summing to 7.3 min.", "r²SCAN relaxation (12 atoms, 288 k-points, spin-polarised, 6 steps): 47 s on 4 vCPUs (Intel Xeon Platinum 8488C).", "r²SCAN single point with band energies (12 atoms, 726 k-points, bands at 164 k-points, spin-polarised): 80 s on 4 vCPUs (AMD EPYC).", "r²SCAN single point with density of states (12 atoms, 128 k-points, 1,024-point k-mesh for the density of states, spin-polarised): 28 s on 4 vCPUs (Intel Xeon 6975P-C).", "r²SCAN+SOC single point with density of states (12 atoms, 128 k-points, 1,024-point k-mesh for the density of states): 2.4 min on 16 vCPUs (AMD EPYC).", "Together these used 78 vCPU-minutes."]}}